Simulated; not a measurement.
{"material": "amorphous SiO₂/largely crystalline HfO₂ with an oxide layer of 50% Mg and 50% W, at 3.6×10¹⁴ cations/cm²", "family": "thinner and thicker dipole layers between amorphous silica and largely crystalline hafnia", "design": {"dopant": "Mg", "codopant": "W", "share": 50, "cations": 4}, "added_cations_1e14_per_cm2": {"Mg": 1.81, "W": 1.81}, "method": "Learned potentials made this structure. NEP89 quenched the two films, and PET-MAD relaxed them, and then, with every mass set to 25 u, melted the middle of the stack at 5000 K, held it at 3200 K for 4.5 ps, cooled it to 1400 K in 9 ps and then to 100 K, and relaxed it. r²SCAN at 500 eV (PAW, Γ point, dipole correction) then relaxed it for up to 12 steps, towards 0.12 eV/Å. Atoms tagged 0 stayed where the potentials put them, and those tagged 2 moved as one body. The undoped stacks' and crystalline oxides' values were calculated beforehand in the DFT code, with the same PAW files. A threshold shift is the vacuum step of a blank, which is the same stack with a layer of HfO₂, less this stack's. The blank's layer has as many cations as this one. What HSE06 adds to the blank is taken from a blank with eight. No cell was tested for whether bonds still join the silica to the hafnia.", "check_against_measurements": "At this dose the method failed its check. With La, Al and Y, mean shifts from the blank were 0.165 V off, where predicting no shift gives 0.166, though the three came out in the measured order. From the stack with no layer, which wasn't the check's zero, they were 0.05 V off. The measured values were interpolated or scaled from other doses, and the other elements and quantities are unchecked at this one. Measured with Mg alone, in other stacks: −0.2 V (Ritzenthaler et al., ICICDT 2015) and −0.5 V (Sato et al., VLSI Symposium 2008), both at unknown doses. No measured shift was compared for W.", "limits": "There is no silicon channel, gate metal or fixed charge, and the layer was put at the interface by hand. The potentials have no explicit long-range electrostatics. PET-MAD's energies favour large dipoles more than r²SCAN's do, so it probably exaggerates differences between layers. The slab's free faces can set its gap. The melt's height is fixed by an assumed volume for each oxide, which the added thickness mostly repeats.", "note": "This is one small glass. Its step scatters from glass to glass by 0.6 to 1.2 V, depending on the layer, so only the mean of many is a prediction. A state's shares are as the DFT code divides it among the atoms, and another division would give other shares.", "zero_of_the_shifts": "The blank only adds HfO₂ to HfO₂, which should shift nothing, yet its vacuum step lies 0.21 ± 0.05 V from that of the stack with no layer, for an unknown cause. So the zero of these shifts is unsure by about that much, and those from the blank were mostly more negative than the measured ones.", "threshold_shift_of_all_cells_V": {"mean": -0.209, "standard_error": 0.069, "cells": 128, "mean_from_the_stack_with_no_layer": 0.004}, "r2SCAN": {"vacuum_step_hafnia_less_silica_eV": -0.142, "slab_gap_eV": 2.053, "highest_filled_state_shares": {"O": 0.95, "Si": 0.0, "Hf": 0.05, "Mg": 0.0, "W": 0.0}, "lowest_empty_state_shares": {"O": 0.38, "Si": 0.01, "Hf": 0.03, "Mg": 0.0, "W": 0.58}, "threshold_shift_V": -0.517, "largest_force_left_eV_per_angstrom": 0.106, "dopants": {"Mg": {"effective_coordination_number": 4.32, "oxygen_bond_angstrom": 2.051, "share_of_its_oxygens_on_Si": 0.3, "share_of_its_oxygens_on_Hf": 0.9}, "W": {"effective_coordination_number": 4.2, "oxygen_bond_angstrom": 1.805, "share_of_its_oxygens_on_Si": 0.33, "share_of_its_oxygens_on_Hf": 0.56}}, "Si_O_Si_bridges": 42, "oxygens_on_one_Si": 12, "O_O_bonds": 0}, "structure_from_the_learned_potentials": {"cell_angstrom": [10.5, 10.5, 28.0], "elements": "O O Si O O Si O O O O Si Si O Si O O Si Si Si O Si O O O Si Si O O O O Si Si O O O O Si O O O O O Si O Si Si O Si O O O O Si O O O O O O O O Si O Si Si Si O O Si O O O O O Hf O O O O O O Hf Hf Hf Hf O Hf Hf O O O O O O O Hf O Hf O O O O O O Hf O Hf Hf O O Hf O Hf O O O O O Hf Hf Hf O O Hf O O O Hf O O O Hf Hf O O Hf O O O O Hf Hf O O Mg O O O O O Mg W O W O O", "tags": "100111001101111001110010100101000110100000010100001100010110011111110101211221212111122111112222212112211222112221221111111122221112212212112222111111111111", "positions_angstrom": [[0.491, 5.626, 11.461], [4.109, 6.675, 7.414], [1.584, 4.051, 7.937], [10.063, 7.473, 13.939], [6.319, 4.559, 11.203], [1.943, 5.582, 10.72], [2.352, 7.379, 5.661], [8.678, 5.124, 7.554], [1.475, 1.459, 9.299], [8.018, 3.503, 9.377], [1.629, 8.667, 6.382], [9.677, 4.685, 11.339], [2.252, 7.099, 10.207], [1.689, 8.498, 9.602], [3.623, 0.097, 12.42], [1.655, 8.47, 8.008], [7.398, 9.168, 8.47], [0.537, 8.749, 14.364], [3.36, 1.563, 11.807], [10.243, 3.221, 10.774], [3.836, 0.393, 6.239], [2.869, 3.189, 7.469], [1.845, 8.713, 13.398], [0.127, 3.354, 7.773], [3.22, 9.624, 13.635], [7.943, 5.652, 6.19], [7.91, 9.407, 5.37], [6.88, 1.649, 18.304], [6.96, 10.434, 7.55], [0.18, 8.752, 10.187], [5.672, 6.67, 7.834], [6.789, 10.482, 5.929], [5.194, 10.15, 5.689], [2.705, 9.746, 9.847], [1.738, 1.848, 11.849], [5.534, 3.272, 6.596], [9.436, 9.628, 10.735], [0.074, 8.82, 5.894], [6.182, 8.06, 8.53], [6.534, 6.389, 6.503], [7.602, 4.289, 5.318], [2.514, 9.981, 5.987], [3.943, 3.288, 6.24], [3.887, 1.529, 10.276], [9.007, 8.393, 6.096], [9.947, 0.766, 15.357], [3.984, 0.674, 7.845], [2.973, 6.073, 6.408], [8.116, 2.613, 7.221], [3.692, 1.853, 5.485], [9.99, 0.639, 10.936], [1.854, 4.501, 9.503], [9.042, 3.619, 8.069], [3.614, 4.779, 5.586], [7.008, 1.477, 5.285], [4.909, 4.974, 13.747], [8.846, 6.849, 5.543], [3.026, 5.106, 11.831], [8.576, 5.56, 10.434], [8.65, 8.45, 7.694], [5.913, 5.393, 8.802], [3.002, 0.724, 9.192], [7.021, 2.547, 12.727], [3.608, 4.215, 13.066], [0.602, 1.817, 10.683], [7.149, 4.817, 9.851], [9.017, 4.612, 12.843], [4.141, 2.765, 12.532], [7.038, 2.917, 6.055], [8.055, 9.628, 9.871], [1.665, 5.462, 7.159], [3.71, 4.161, 16.608], [0.481, 6.111, 22.709], [7.311, 8.835, 14.528], [3.389, 4.334, 18.582], [8.122, 7.852, 20.7], [5.401, 0.857, 20.895], [0.826, 1.284, 16.048], [8.166, 2.6, 22.654], [3.367, 1.231, 17.199], [0.476, 2.611, 22.714], [5.411, 8.733, 15.763], [10.309, 7.829, 18.011], [7.753, 6.273, 16.867], [4.882, 0.836, 18.419], [0.474, 9.613, 22.715], [6.874, 4.351, 22.282], [3.009, 7.826, 18.615], [6.392, 4.988, 17.797], [1.475, 9.128, 18.337], [0.775, 8.72, 15.965], [1.485, 6.459, 18.222], [8.122, 4.349, 20.696], [8.166, 9.597, 22.66], [5.401, 4.356, 20.892], [1.624, 7.862, 22.286], [0.151, 0.859, 20.898], [2.186, 10.171, 16.718], [2.872, 7.868, 20.699], [4.489, 2.755, 19.084], [8.86, 8.93, 12.134], [8.121, 0.848, 20.702], [5.401, 7.86, 20.894], [9.084, 1.934, 14.588], [6.87, 4.864, 13.041], [0.149, 7.861, 20.899], [4.286, 2.607, 21.181], [6.872, 7.852, 22.284], [8.94, 0.291, 16.504], [0.483, 4.199, 15.862], [1.622, 0.861, 22.289], [8.171, 6.096, 22.655], [9.537, 2.606, 21.183], [9.481, 3.062, 18.979], [5.725, 2.605, 22.709], [2.917, 9.613, 22.659], [6.733, 3.735, 15.048], [9.511, 9.511, 19.046], [7.549, 3.551, 18.667], [2.071, 3.076, 15.979], [10.43, 4.661, 17.868], [2.521, 3.826, 14.185], [4.166, 9.602, 19.114], [7.97, 10.22, 18.053], [2.872, 4.359, 20.696], [2.922, 6.112, 22.65], [2.919, 2.614, 22.657], [9.539, 6.105, 21.182], [7.002, 6.901, 12.454], [3.61, 8.624, 16.753], [1.654, 3.527, 18.034], [9.535, 9.608, 21.186], [6.87, 0.852, 22.286], [7.977, 6.176, 14.645], [5.728, 6.105, 22.706], [4.289, 6.108, 21.177], [9.453, 6.159, 18.995], [0.151, 4.356, 20.898], [4.106, 6.155, 19.026], [8.133, 8.188, 17.421], [1.626, 4.359, 22.284], [4.284, 9.609, 21.184], [5.724, 9.604, 22.712], [2.872, 0.866, 20.702], [5.25, 4.988, 15.864], [5.887, 6.878, 16.07], [2.833, 0.06, 14.874], [8.57, 4.296, 17.054], [10.213, 10.16, 14.19], [6.217, 0.808, 14.842], [9.943, 5.461, 14.73], [8.174, 7.79, 13.446], [9.847, 6.41, 16.548], [7.246, 2.126, 14.396], [6.033, 9.971, 17.289], [4.475, 8.701, 14.022]]}, "structure_after_r2SCAN": {"cell_angstrom": [10.5, 10.5, 28.0], "elements": "O O Si O O Si O O O O Si Si O Si O O Si Si Si O Si O O O Si Si O O O O Si Si O O O O Si O O O O O Si O Si Si O Si O O O O Si O O O O O O O O Si O Si Si Si O O Si O O O O O Hf O O O O O O Hf Hf Hf Hf O Hf Hf O O O O O O O Hf O Hf O O O O O O Hf O Hf Hf O O Hf O Hf O O O O O Hf Hf Hf O O Hf O O O Hf O O O Hf Hf O O Hf O O O O Hf Hf O O Mg O O O O O Mg W O W O O", "tags": "100111001101111001110010100101000110100000010100001100010110011111110101211221212111122111112222212112211222112221221111111122221112212212112222111111111111", "positions_angstrom": [[0.537, 5.698, 11.42], [4.109, 6.675, 7.414], [1.584, 4.051, 7.937], [10.146, 7.716, 13.977], [6.369, 4.711, 11.22], [1.989, 5.631, 10.697], [2.352, 7.379, 5.661], [8.678, 5.124, 7.554], [1.498, 1.524, 9.288], [8.014, 3.518, 9.375], [1.629, 8.667, 6.382], [9.712, 4.777, 11.324], [2.291, 7.149, 10.183], [1.706, 8.543, 9.602], [3.711, 0.205, 12.391], [1.655, 8.47, 8.008], [7.398, 9.168, 8.47], [0.622, 8.994, 14.386], [3.41, 1.664, 11.79], [10.267, 3.294, 10.781], [3.836, 0.393, 6.239], [2.869, 3.189, 7.469], [1.936, 8.897, 13.438], [0.127, 3.354, 7.773], [3.326, 9.782, 13.652], [7.943, 5.652, 6.19], [7.91, 9.407, 5.37], [7.007, 1.976, 18.269], [6.96, 10.434, 7.55], [0.202, 8.815, 10.176], [5.672, 6.67, 7.834], [6.789, 10.482, 5.929], [5.194, 10.15, 5.689], [2.712, 9.796, 9.839], [1.781, 1.921, 11.829], [5.534, 3.272, 6.596], [9.464, 9.709, 10.714], [0.074, 8.82, 5.894], [6.182, 8.06, 8.53], [6.534, 6.389, 6.503], [7.602, 4.289, 5.318], [2.514, 9.981, 5.987], [3.943, 3.288, 6.24], [3.909, 1.606, 10.246], [9.007, 8.393, 6.096], [10.067, 1.043, 15.311], [3.984, 0.674, 7.845], [2.973, 6.073, 6.408], [8.116, 2.613, 7.221], [3.692, 1.853, 5.485], [10.013, 0.722, 10.89], [1.89, 4.529, 9.49], [9.042, 3.619, 8.069], [3.614, 4.779, 5.586], [7.008, 1.477, 5.285], [4.978, 5.099, 13.727], [8.846, 6.849, 5.543], [3.078, 5.187, 11.809], [8.623, 5.603, 10.361], [8.65, 8.45, 7.694], [5.913, 5.393, 8.802], [3.014, 0.773, 9.197], [7.074, 2.789, 12.778], [3.678, 4.326, 13.062], [0.632, 1.893, 10.681], [7.178, 4.857, 9.847], [9.051, 4.787, 12.822], [4.183, 2.874, 12.507], [7.038, 2.917, 6.055], [8.085, 9.665, 9.843], [1.665, 5.462, 7.159], [3.807, 4.497, 16.619], [0.6, 6.488, 22.718], [7.38, 9.072, 14.503], [3.529, 4.695, 18.601], [8.24, 8.229, 20.709], [5.52, 1.234, 20.904], [0.949, 1.555, 16.0], [8.285, 2.978, 22.664], [3.474, 1.571, 17.168], [0.595, 2.988, 22.723], [5.518, 9.007, 15.786], [10.418, 8.178, 18.004], [7.864, 6.591, 16.951], [4.994, 1.189, 18.412], [0.593, 9.991, 22.725], [6.993, 4.729, 22.291], [3.109, 8.173, 18.644], [6.485, 5.282, 17.835], [1.579, 9.467, 18.336], [0.861, 9.018, 15.987], [1.576, 6.803, 18.255], [8.24, 4.727, 20.706], [8.285, 9.974, 22.67], [5.52, 4.734, 20.901], [1.742, 8.239, 22.296], [0.27, 1.236, 20.907], [2.31, 10.473, 16.716], [2.99, 8.245, 20.709], [4.615, 3.106, 19.084], [8.923, 9.087, 12.134], [8.24, 1.226, 20.711], [5.52, 8.237, 20.903], [9.22, 2.217, 14.538], [6.932, 5.073, 13.041], [0.268, 8.239, 20.909], [4.404, 2.985, 21.19], [6.991, 8.23, 22.294], [9.044, 0.59, 16.456], [0.603, 4.489, 15.924], [1.74, 1.239, 22.299], [8.29, 6.473, 22.664], [9.656, 2.983, 21.193], [9.603, 3.403, 19.005], [5.844, 2.982, 22.718], [3.036, 9.99, 22.669], [6.845, 3.972, 15.121], [9.612, 9.873, 19.035], [7.666, 3.87, 18.697], [2.188, 3.359, 16.055], [10.56, 4.999, 17.92], [2.605, 3.966, 14.199], [4.26, 9.975, 19.109], [8.074, 10.547, 18.026], [2.991, 4.737, 20.705], [3.041, 6.489, 22.659], [3.038, 2.992, 22.667], [9.658, 6.483, 21.192], [7.097, 7.079, 12.453], [3.721, 8.899, 16.774], [1.787, 3.874, 18.094], [9.654, 9.986, 21.196], [6.989, 1.229, 22.296], [8.081, 6.401, 14.66], [5.847, 6.483, 22.715], [4.408, 6.486, 21.187], [9.536, 6.517, 18.999], [0.27, 4.734, 20.907], [4.226, 6.525, 19.035], [8.239, 8.529, 17.408], [1.745, 4.736, 22.294], [4.403, 9.986, 21.194], [5.843, 9.982, 22.722], [2.991, 1.243, 20.712], [5.383, 5.261, 15.897], [6.019, 7.159, 16.085], [2.985, 0.263, 14.87], [8.687, 4.632, 17.1], [10.321, 10.411, 14.162], [6.332, 1.058, 14.874], [10.031, 5.708, 14.812], [8.252, 7.976, 13.478], [9.946, 6.723, 16.565], [7.361, 2.379, 14.444], [6.121, 10.287, 17.288], [4.577, 8.861, 14.048]]}, "run_times": ["melt and quench of 2 cells with the learned potential PET-MAD, 64 runs (156 atoms): 2,168 to 6,032 s each on 4 vCPUs (AMD EPYC, Intel Xeon).", "r²SCAN relaxation, 128 runs (156 atoms): 76 to 901 s each on 16 vCPUs (AMD EPYC, Intel Xeon).", "HSE06 single point, 4 runs (156 atoms): 387 to 695 s each on 16 vCPUs (AMD EPYC)."]}